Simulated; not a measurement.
{"formula": "Ba3P2", "space_group": "P-3m1", "property": "electric field gradients and quadrupole couplings", "method": {"name": "r²SCAN+rVV10", "program": "dft", "known_error": "In our tests on 74 crystals, 83 quadrupole couplings of various elements lay typically 10% from the measured ones, and within 25% four times in five, though small ones can be far off."}, "notes": ["The gradients are for atoms at rest. Vzz is the tensor's principal value of largest size. A coupling is the size of eQVzz/h, for the isotope's tabulated quadrupole moment Q (Stone, IAEA, INDC(NDS)-0833, 2021). A site's number counts its element's sites in the structure's order."], "caution": "The crystal's structure or ground state is in some doubt; see the notes after the results.", "values": {"sites": {"Ba1": {"Vzz_1e21_V_per_m2": 9.31, "asymmetry": 0.0, "Vzz_axis": "along c", "isotope": "137Ba", "quadrupole_coupling_size_MHz": 53.1, "highest_NQR_line_MHz": 26.6}, "Ba2": {"Vzz_1e21_V_per_m2": -2.5, "asymmetry": 0.0, "Vzz_axis": "along c (towards a neighbouring P)", "isotope": "137Ba", "quadrupole_coupling_size_MHz": 14.3, "highest_NQR_line_MHz": 7.14}, "P": {"Vzz_1e21_V_per_m2": 0.184, "asymmetry": 0.0}}}, "structure": {"cell": {"a": 5.444, "c": 6.86}, "sites": [["Ba", "1a", 0, 0, 0], ["Ba", "2d", "1/3", "2/3", 0.3026], ["P", "2d", "1/3", "2/3", 0.7843]], "relaxed_in": "r²SCAN+rVV10", "starting_structure": "a calculated one from the Alexandria database"}, "ground_state": {"method": "r²SCAN+rVV10", "program": "dft", "energy_above_hull_meV_per_atom": 26, "magnetic_order": "none"}, "notes_on_the_results": {"notes": ["The remaining notes are on the crystal's structure and ground state.", "The crystal lies 26 meV per atom above another structure of this formula, one from the Materials Project in space group I-42d.", "In r²SCAN+rVV10, a gap as narrow as this crystal's is often half the real one, or less."]}, "run_times": {"this_property": ["r²SCAN+rVV10 single point with electric field gradients (5 atoms, 288 k-points): 9 s on 4 vCPUs (AMD EPYC)."]}}